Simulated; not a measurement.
{"formula": "Pt3Ag7", "space_group": "Amm2", "property": "optical response and colour of a metal", "method": {"name": "r²SCAN", "program": "dft", "known_error": "In our tests on 21 metals, its reflectance near 633 nm missed the measured one by 4 percentage points in the median, but by 19 to 28 in copper, TiN and AuAl₂, and in an earlier test by 38 in VN."}, "notes": ["The spectrum is that of independent particles, without local fields or spin–orbit coupling. The free electrons' damping isn't calculated, but taken as 0.1 eV. The transitions between bands are smeared by 0.1 eV, and their lifetimes, which would smooth peaks and dips, are left out.", "A reflectance is a flat surface's at normal incidence, and the colour is that of its mirror reflection in daylight. They and ε are means over polarisations. The film is free-standing and has that mean ε, and the sunlight is AM1.5G. The sphere is far smaller than the wavelength, and a value for a range is a mean over photon energy.", "r²SCAN puts the filled d bands of Ag too high, so any transitions from them begin too low, in a true metal by some tenths of an eV.", "The lowest plasmon is taken as the first energy at which ε₁ rises through zero with an ε₂ under 2, or under 5 if that zero is sharp."], "structure": {"cell": {"a": 4.087, "b": 4.084, "c": 19.827}, "sites": [["Pt", "2a", 0, 0, 0], ["Pt", "2a", 0, 0, 0.4026], ["Pt", "2b", 0.5, 0, 0.0979], ["Ag", "2a", 0, 0, 0.1988], ["Ag", "2a", 0, 0, 0.5988], ["Ag", "2a", 0, 0, 0.8021], ["Ag", "2b", 0.5, 0, 0.3018], ["Ag", "2b", 0.5, 0, 0.5004], ["Ag", "2b", 0.5, 0, 0.698], ["Ag", "2b", 0.5, 0, 0.9015]], "relaxed_in": "r²SCAN", "starting_structure": "a calculated one from the Alexandria database"}, "values": {"unscreened_plasma_energy_of_free_electrons_eV": 5.03, "least_unscreened_plasma_energy_over_polarisations_eV": 4.63, "polarisation_of_plasmon_and_onset": "along b", "lowest_plasmon_eV": null, "interband_onset_eV": null, "reflectance_percent": {"450 nm": 56, "550 nm": 60, "633 nm": 62, "650 nm": 62}, "permittivity_at_633_nm": {"ε1": -8.0, "ε2": 18}, "interband_ε2": {"0.5 eV": 73, "0.75 eV": 43, "1 eV": 40, "1.25 eV": 27, "1.5 eV": 20, "2 eV": 17, "3 eV": 9.9, "5 eV": 4.4}, "plasmonic_quality_−ε1/ε2_at_633_nm": 0.46, "colour_CIELAB": {"L*": 82, "a*": 0, "b*": 4, "C*": 4}, "sunlight_absorbed_by_an_opaque_piece_percent": 33, "daylight_through_a_10_nm_film_percent": 27, "width_of_hyperbolic_range_eV": 0.0, "absorption_of_a_small_sphere_in_water_um2_per_um3": {"400 to 700 nm": 20, "700 to 1350 nm": 4.9}, "mean_interband_ε2_from_800_to_2500_nm": 37}, "ground_state": {"method": "r²SCAN", "program": "dft", "energy_above_hull_meV_per_atom": 53, "magnetic_order": "none"}, "notes_on_the_results": {"notes": ["The free electrons' plasma energy is 5.03 eV (4.6 along a, 5.6 along b and 4.8 along c). The plasmon is given for light polarised along b, where the crystal conducts best. That polarisation's ε₁ first rises through zero at 6.33 eV, but with an ε₂ of 3.5 that is too damped to count as a plasmon. With such a loss a zero counts only if its width is under a fifth of its energy, and this one's width is more than that energy. That polarisation has no plasmon up to 24 eV.", "For light polarised along b, the ε₂ of the transitions between bands is already over 1 at 0.3 eV, the lowest energy that is looked at, so no onset is given.", "At 633 nm, depending on the polarisation, it reflects 64% along a, 61% along b and 62% along c, a contrast of 4 points by the unrounded values.", "The absorption of a small sphere of it in water has no strong, clear peak between 0.5 and 5 eV, but rises to 93 μm² per μm³ by 5 eV. The sphere's plasmon needs ε₁ near −3.5 and a small ε₂.", "From 6.34 eV to 6.72 eV, ε₁ is negative for one polarisation and positive for another, and that is the widest of several such stretches. But to count as hyperbolic it has to be larger in size than ε₂ in both, and no such range is 0.05 eV wide. Within that stretch it comes nearest at 6.52 eV, where ε is 0.01 + 3.4i along a, 0.09 + 3.5i along b and −0.21 + 3.2i along c.", "The remaining notes are on the crystal's structure and ground state.", "Another structure of this formula, one from Alexandria in space group C2/m, lies 9 meV per atom below the crystal."]}, "run_times": {"this_property": ["r²SCAN single point with independent-particle optics (10 atoms, 432 k-points, 160 bands, k·p interpolation between the k-points): 2.9 min on 4 vCPUs (AMD EPYC)."]}}